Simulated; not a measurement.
{"property": "core-level binding energies and their shifts (XPS)", "surface": "amorphous SiO₂ with 4.1 OH per nm²", "species": "AlMeCl2 (dichloro(methyl)aluminium), adsorbed whole. Its Al is bonded to 1 O of the surface. It accepts 3 hydrogen bonds.", "structure_from": "r²SCAN+rVV10 in our DFT code relaxed it, after a search with a learned potential. It's the lowest structure found in which the adsorbate stays whole, and its reactions, which may lead lower, weren't searched for. In that functional it lies at -1.74 eV from the clean slab and the free adsorbate.", "series": ["Core levels after adsorption of the methylaluminium chlorides on amorphous SiO₂ with 4.1 OH per nm², changing the number of Cl", "Core levels after adsorption of compounds of Al on amorphous SiO₂ with 4.1 OH per nm², changing the ligands", "Core levels after adsorption of AlMeCl2 on hydroxylated amorphous oxides, changing the oxide", "Core levels after adsorption of AlMeCl2 on hydroxylated SiO₂, changing its form and face", "Core levels after adsorption of AlMeCl2 on the metals, nitrides and oxides that meet in selective deposition, changing the surface"], "slab": "The slab was cut from a glass that the learned potential PET-MAD-S 1.6 quenched from the melt, and that r²SCAN+rVV10 relaxed to zero stress. Its lower part is held, and the cut bonds there are capped with H or OH. That potential chose which silanols to condense, and annealed the top, and r²SCAN+rVV10 then chose among several forms. Here its cell has 60 O, 29 Si, 15 H, Al, C and 2 Cl in all, on 1.45 nm², which makes 0.69 of the added species per nm². This is one patch of 1.5 nm² of one glass, whose sites differ from each other and from other patches'. It has strained small rings, and hollows about 5 Å deep. The clean face is metastable, as a rearranged form of a slab of 101 atoms lies about 1.6 eV lower in r²SCAN+rVV10.", "definition": "A binding energy is the energy that takes one electron out of that atom's core shell, with the other electrons relaxed and the nuclei held, as in the main line of an X-ray photoelectron spectrum (XPS). It counts from the clean face's vacuum level, with the substrate's own lines held where they are on the clean face, as spectra are aligned in practice. A measured spectrum counts from the sample's Fermi level, and so lies several eV lower, so it's the distances between the lines here, the substrate's included, that compare with one. A shift is this line less the other, so that a positive one is a higher binding energy. Its initial-state part is the change in the depth of the shell's Kohn–Sham level without a hole, and its final-state part is the rest, which is negative where the hole is better screened. Satellites, multiplets and vibrations are left out.", "method": "Plane-wave PAW DFT in VASP 6.6.1, in r²SCAN, HSE06 and PBEsol, all on that one structure, with a cutoff of 450 eV, real-space projectors, Gaussian smearing of 0.05 eV, the Γ point, and the Coulomb kernel cut off across the vacuum. The PAW files are O, Si_GW, H, Al_GW, C and Cl_GW. Each energy is the difference of two self-consistent total energies, with and without the hole (ΔSCF). The hole is spherical and has no spin, and the rest of the core is frozen. The runs have no spin. The electron leaves the slab. Our own classical correction turns the thin slab, with a hole in every cell, into a thick solid with one hole. It treats the hole as a charge in a layered dielectric (after Komsa and Pasquarello, Phys. Rev. Lett. 110, 095505, 2013), whose permittivity is the slab's own answer to a field in r²SCAN. With a hole the bands' fillings are held, with few or no empty bands, so VASP's warnings of too few bands and of their order are expected. The energy is minimised until a step gains under 3 meV, or for at most 16 steps (twice, if those still gain over 30), in PBEsol from the ground state's orbitals, and then in each other functional from the last one's. That aims at the state which grows out of the ground state, though where the hole pulls an empty level down, electrons can drift into it. Charges are Bader's, from critic2, and count the hole's own. They're only a rough guide to a shift, since a hole makes its atom's basin swell, and the border between two atoms of one element moves easily. So a species' gain of Bader electrons overstates what the hole draws from the slab, most of all where its atom is bonded to the surface. A bond here is a distance within about 0.4 Å of the sum of two covalent radii.", "scale": "The calculation gives only differences, so each functional is made to match one measured line of each element, which no shift depends on: Al 2p3/2 at 72.7 eV from the Fermi level in aluminium (as given by Preobrajenski et al., 2021), with HSE06 made to match r²SCAN on AlCl3 gas instead; Cl 2p3/2 at 207.39 eV in HCl gas (as given by Beach, 1985); C 1s at 290.84 eV in CH4 gas (as given by Wang and Chong, 2025); O 1s at 539.9 eV in H2O gas (as given by Ozaki et al., 2016); Si 2p3/2 at 107.1 eV in SiH4 gas (our estimate from the 107.3 eV that Ozaki et al., 2016 give for Si 2p, which we take for the doublet's centre). ", "known_errors": "Our lab check was on OH, water and small molecules on oxides, half of them on TiO₂. r²SCAN missed 14 measured shifts between two lines of one element in one sample by 0.30 eV on average, or 11% of their mean size (HSE06 by 0.31 eV and PBEsol by 0.29 eV), and by 1.1 at most, and had the right sign in 14 of the 14 of 0.2 eV or more. It missed 4 distances between lines of unlike elements by 0.34 eV on average, or 0.16% (HSE06 by 0.26 eV and PBEsol by 0.53 eV), and by 0.5 at most. That met our own marks. It had no case like this one, with such a species on this sort of substrate, so these values' errors may be larger. The scale of Al is set in a metallic crystal, and carries over to other materials less well. On such scales r²SCAN's binding energies of gases were off from measurements by -0.1 to +0.1 eV for Sn, -1.2 to -0.3 eV for Ti, -1.1 to -0.3 eV for Cr, +0.3 to +0.4 eV for Fe and +0.2 to +0.9 eV for Co (at most 0.3%), and no other element was tested. A distance between such a line and another element's has that error too, and shifts between like compounds should be surer. On the molecules by which we chose the PAW files, r²SCAN's shifts differed on average from those of all-electron PySCF, whose whole core relaxes, by 0.15 eV for Al (6%; 6 molecules; 0.09 eV in the final-state part alone), 0.09 eV for Cl (3%; 7 molecules; 0.03 eV in the final-state part alone), 0.05 eV for C (1%; 10 molecules; 0.03 eV in the final-state part alone), 0.03 eV for O (2%; 8 molecules; 0.05 eV in the final-state part alone) and 0.18 eV for Si (7%; 6 molecules; 0.11 eV in the final-state part alone). In tests on a few insulators and semiconductors, a line moved by 0.03 eV on average and 0.16 at most with the holes twice as far apart, at the same coverage (21 holes, in PBEsol); by 0.03 eV on average and 0.10 at most with a thicker slab (9 holes, in PBEsol); by 0.01 eV on average and 0.08 at most with a finer k-mesh (15 holes, in PBEsol); by 0.03 eV on average and 0.13 at most with a cutoff of 600 eV and exact projectors (9 holes, in r²SCAN). Between our thin slabs of one compound, the distance of the substrate's own lines from each other varies by up to about 0.4 eV (0.7 in SrTiO₃). No shift of a surface species from a free molecule was checked against measurements, and such a one also has the error of the face's vacuum level. The lines are for this coverage, and include the field of the species in the other cells. In three PBEsol tests outside metals, a quarter of the coverage moved a line by 0.14 to 0.37 eV, or 14 to 27% of the species' change to the vacuum level. A line also depends on its structure: bonds 0.02 Å shorter moved one molecule's Hf 4f by 0.22 eV.", "substrate": {"about": "Its own lines are of a hole on one atom near the clean slab's middle, which is only 5 Å under its outermost atoms, moved by their initial-state shifts to the mean of that element's atoms there.", "binding_energy_eV": {"Si 2p3/2": {"r²SCAN": 108.86, "HSE06": 108.91, "PBEsol": 108.59}, "O 1s": {"r²SCAN": 538.2, "HSE06": 538.17, "PBEsol": 538.16}}, "standard_deviation_of_those_atoms'_levels_in_r²SCAN_eV": {"Si": 0.18, "O": 0.16}, "electronic_permittivity_in_the_slab's_middle_in_r²SCAN": 2.3, "change_of_the_vacuum_level_from_the_clean_face's_in_r²SCAN_eV": 0.45}, "lines": [{"line": "Al 2p3/2", "atom": "Al1", "which_is": "Al in AlMeCl2, bonded to C and 2 Cl, and to O of the surface", "atoms_like_it_with_itself": 1, "bond_lengths_ang": {"C": [1.93], "Cl": [2.15, 2.18], "surface O": [1.87]}, "height_over_the_clean_face's_outermost_heavy_atom_ang": 1.7, "binding_energy_eV": {"r²SCAN": 80.19, "HSE06": 80.16, "PBEsol": 80.01}, "shifts": [{"from": "free AlMeCl2's Al bonded to C and 2 Cl", "eV": {"r²SCAN": -1.35, "HSE06": -1.38, "PBEsol": -1.38}, "initial-state_part_in_r²SCAN_eV": -0.64, "final-state_part_in_r²SCAN_eV": -0.71}], "in_r²SCAN": {"bader_charge_without_and_with_the_hole_e": [2.37, 2.55], "species'_gain_of_bader_electrons_with_the_hole": 0.13, "correction_for_the_hole's_images_already_included_eV": 2.54}}, {"line": "Cl 2p3/2", "atom": "Cl2", "which_is": "Cl in AlMeCl2, bonded to Al", "atoms_like_it_with_itself": 2, "bond_lengths_ang": {"Al": [2.15]}, "hydrogen_bonds": ["accepted from O, 2.33 Å from the H"], "height_over_the_clean_face's_outermost_heavy_atom_ang": 2.5, "binding_energy_eV": {"r²SCAN": 204.83, "HSE06": 204.82, "PBEsol": 204.86}, "shifts": [{"from": "free AlMeCl2's Cl bonded to Al", "eV": {"r²SCAN": -1.06, "HSE06": -1.06, "PBEsol": -1.05}, "initial-state_part_in_r²SCAN_eV": -0.44, "final-state_part_in_r²SCAN_eV": -0.62}], "in_r²SCAN": {"bader_charge_without_and_with_the_hole_e": [-0.81, 0.03], "species'_gain_of_bader_electrons_with_the_hole": 0.08, "range_of_the_like_atoms'_initial-state_shifts_from_this_one_eV": [0.0, 0.25], "correction_for_the_hole's_images_already_included_eV": 2.59}}, {"line": "C 1s", "atom": "C3", "which_is": "C in AlMeCl2, bonded to 3 H and Al", "atoms_like_it_with_itself": 1, "bond_lengths_ang": {"H": [1.09, 1.09, 1.09], "Al": [1.93]}, "height_over_the_clean_face's_outermost_heavy_atom_ang": 2.2, "binding_energy_eV": {"r²SCAN": 289.05, "HSE06": 289.09, "PBEsol": 289.13}, "shifts": [{"from": "free AlMeCl2's C bonded to 3 H and Al", "eV": {"r²SCAN": -1.32, "HSE06": -1.33, "PBEsol": -1.34}, "initial-state_part_in_r²SCAN_eV": -0.76, "final-state_part_in_r²SCAN_eV": -0.56}], "in_r²SCAN": {"bader_charge_without_and_with_the_hole_e": [-0.76, -1.38], "species'_gain_of_bader_electrons_with_the_hole": 0.06, "correction_for_the_hole's_images_already_included_eV": 2.58}}, {"line": "O 1s", "atom": "O4", "which_is": "surface O bonded to H and Si, and to Al of the species", "atoms_like_it_with_itself": 1, "bond_lengths_ang": {"H": [1.05], "Si": [1.64], "species Al": [1.87]}, "hydrogen_bonds": ["donated to O, 1.41 Å from the H"], "height_over_the_clean_face's_outermost_heavy_atom_ang": -0.1, "binding_energy_eV": {"r²SCAN": 539.26, "HSE06": 539.25, "PBEsol": 539.19}, "shifts": [{"from": "the substrate's own line", "eV": {"r²SCAN": 1.06, "HSE06": 1.08, "PBEsol": 1.03}, "initial-state_part_in_r²SCAN_eV": 0.9, "final-state_part_in_r²SCAN_eV": 0.16}], "in_r²SCAN": {"bader_charge_without_and_with_the_hole_e": [-1.58, -0.92], "correction_for_the_hole's_images_already_included_eV": 2.38}}], "agreement_of_the_functionals": {"shifts_whose_sign_they_agree_on": 4, "shifts_whose_sign_they_disagree_on": 0, "their_mean_span": "0.03 eV, or 2% of the shifts' mean size"}, "clean_face's_top_atoms'_binding_energies_in_r²SCAN_eV": ["O bonded to H and Si, 0.0 Å deep: 537.80", "O bonded to H and Si, 0.4 Å deep: 538.92", "O bonded to 2 Si, 2.8 Å deep: 538.15"], "structure": {"about": "In Å, with z along the outward normal. The atoms with lines are numbered, and the rest of the species and the slab's nearest atoms follow.", "cell_ang": [[12.048, 0.0, 0.0], [-0.184, 12.041, 0.0], [0.0, 0.0, 24.0]], "atoms": ["Al1 0.00 0.00 0.00", "Cl2 -0.92 1.76 0.81", "C3 -0.52 -1.77 0.55", "O4 -0.49 0.21 -1.80", "H -0.26 -1.97 1.59", "H -0.03 -2.54 -0.06", "H -1.60 -1.92 0.45", "Cl 2.15 0.38 -0.08", "H -0.40 1.21 -2.07", "Si -0.57 -0.83 -3.07", "H 3.08 -1.21 -1.41", "H -0.51 2.84 -1.22", "H 3.00 2.18 -1.39", "O -0.22 2.61 -2.12", "O -0.83 0.14 -4.35", "O 0.75 -1.77 -3.04", "O -1.79 -1.85 -2.91", "O 3.24 -1.92 -2.05", "O 3.49 2.46 -2.17", "O -0.69 -4.32 -2.95", "H 0.21 -4.04 -3.17"]}, "run_times": ["the ground state of a slab in VASP, in PBEsol and then r²SCAN and then HSE06, with its answer to a field (108 atoms): 918 s on 16 vCPUs (AMD EPYC).", "a core hole of a slab in VASP, in PBEsol and then r²SCAN and then HSE06, 4 runs (108 atoms): 384 to 628 s each on 16 vCPUs (AMD EPYC, Intel Xeon)."]}